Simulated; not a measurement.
{"formula": "Ba5Bi2O10", "space_group": "Cc", "property": "point defect", "of": {"defect": "W on Bi's site", "site": ["Bi", "4a", 0.0241, 0.3473, 0.7042]}, "method": {"name": "HSE06 supercell at one k-point, with the atoms held where r²SCAN left them after a search in PBEsol, and corrected for its size", "program": "VASP 6.6.1, with our DFT code for the band gap and the permittivities, and pydefect 0.10.1 for the correction"}, "notes": ["Charges from +1 to −1 were calculated, in a supercell of 102 atoms whose images lie 10.8 Å apart. There, at one mean-value k-point, away from Γ, VASP relaxed twelve defect structures with PBEsol, and then, with r²SCAN, the best at each charge that the defect held. A relaxation stops, often at its first step in the second functional, once it is predicted to gain under 4 meV more in the first or 8 meV in the second, and that gain is counted. One that runs out of steps may have up to 50 meV left. The size correction (after Kumagai and Oba) uses a static permittivity of 18 to 23 by axis. Of two sites it is on the one that is lowest at a charge of +1, by 0.00 eV in PBEsol. Its other charges were started only there, and on another site its levels may differ.", "Where W has a partly filled d or f shell, its levels are less sure, since its structures and spins come from semilocal functionals, and a hybrid too can misplace such a shell.", "Each charge's spin was chosen at a k-point that splits degenerate levels, and in PBEsol unless another came close there, so a higher one may be the true one. Only the nearest neighbours are listed, so longer bonds may be left out.", "In such a compound of Bi, HSE06's gap may be too wide as well as too narrow, and the levels' depths err with it.", "Spin–orbit coupling is left out, though it is strong in the 5d shell of W, so any level or spin that involves that shell is less sure.", "The remaining notes are on the crystal's structure and ground state.", "The gap in r²SCAN is typically 20 to 30% too narrow, by our tests."], "caution": "Some of these results are doubtful; see the notes after them.", "structure": {"cell": {"a": 6.254, "b": 10.869, "c": 18.474, "beta": 88.55}, "sites": [["Ba", "4a", 0, 0.0088, 0], ["Ba", "4a", 0.0223, 0.0145, 0.7442], ["Ba", "4a", 0.0226, 0.3175, 0.8951], ["Ba", "4a", 0.0475, 0.3409, 0.3507], ["Ba", "4a", 0.505, 0.1685, 0.6235], ["Bi", "4a", 0.0241, 0.3473, 0.7042], ["Bi", "4a", 0.4951, 0.1716, 0.0416], ["O", "4a", 0.0899, 0.4811, 0.2439], ["O", "4a", 0.182, 0.2136, 0.4779], ["O", "4a", 0.2532, 0.3829, 0.6112], ["O", "4a", 0.2119, 0.2353, 0.0032], ["O", "4a", 0.2562, 0.2541, 0.7586], ["O", "4a", 0.2699, 0.1843, 0.2745], ["O", "4a", 0.3157, 0.067, 0.1256], ["O", "4a", 0.4463, 0.4184, 0.3729], ["O", "4a", 0.5182, 0.0174, 0.9781], ["O", "4a", 0.4655, 0.3077, 0.132]], "relaxed_in": "r²SCAN", "starting_structure": "a guess, made by putting other elements into another crystal's structure, and relaxing or resizing it with learned potentials"}, "values": {"host_band_gap_eV": 2.79, "stable_charges": null, "transition_levels": [{"charges": "+1/-1", "above_valence_band_eV": null, "below_conduction_band_eV": null}]}, "ground_state": {"method": "r²SCAN", "program": "our DFT code", "energy_above_hull_meV_per_atom": 5, "magnetic_order": "none"}, "notes_on_the_results": {"notes": ["VASP then ran HSE06 on two of the defect's structures and on the perfect cell, with the atoms held. Those are the states that were stable in r²SCAN or might become so, with any other spin that lay lowest in PBEsol but that neither of the two could hold, and the hybrid hasn't tested any other charge. The valence-band top is the perfect cell's highest level, moved by r²SCAN's step from its k-point to the true top, and the gap of 2.8 eV is HSE06's by our DFT code. These values leave out spin–orbit coupling, which widens the ground state's gap by 0.02 eV.", "The study in r²SCAN has these doubts. At a charge of −1, but for the move of the conduction-band bottom to HSE06's, electrons are bound hardly more deeply than in the perfect crystal, if at all, and may lie on the host. So that charge isn't counted. Whether a charge more negative than 0 is stable isn't known, since that turns on an energy that this method can't give. The hybrid ran only on its structures, so a level beside a charge of −1 isn't settled here either.", "As the Fermi level rises through the gap, the defect's charge seems to go from +1 to −1. (+1/−1) isn't settled: at a charge of 0, the search for a trapped electron found only one that has at most a quarter of its orbital on any one atom, and whose depth this method can't give. Such a carrier can still be a small polaron that one atom shares with its neighbours. By r²SCAN or r²SCAN+rVV10, with the self-interaction taken out, most that we examined had over two thirds of their orbital on seven atoms. Whatever that state's energy, the charges +1 and −1 cross 1.91 eV above the valence-band top and 0.88 eV below the conduction-band bottom, so the donor level is at least that deep. The charge of −1 may not be stable at all, since the state at a charge of 0 may lie lower.", "Counting from the valence-band top, the study from r²SCAN's energies, in the same gap, has (+1/−1) unsettled at 2.00 eV. Not all of that study's levels are settled.", "At a charge of +1, it has 6 O at 1.82 to 2.18 Å, where Bi had 6 O at 2.05 to 2.24 Å. At a charge of −1, it has 6 O at 1.94 Å, where Bi had 6 O at 2.05 to 2.24 Å, and one O atom has moved 1.0 Å away from the defect's site.", "The remaining notes are on the crystal's structure and ground state.", "The crystal's relaxation moved far from the starting structure."], "on_the_method": {"known_error": "Twenty donors' levels were 0.13 eV from measured ones on average, but the eight deeper than 0.1 eV were 0.3 off and the worst 1.2."}}, "run_times": {"this_property": ["Our DFT code, r²SCAN single point (34 atoms, 16 k-points): 43 s on 4 vCPUs (Intel Xeon).", "Our DFT code, HSE06 single point with band energies (34 atoms, 16 k-points, bands at 1 k-point): 4.3 min on 32 vCPUs (Intel Xeon).", "Our DFT code, r²SCAN single point with band energies (34 atoms, 30 k-points, bands at 4 k-points): 26 s on 16 vCPUs (Intel Xeon).", "Our DFT code, r²SCAN DFPT Γ-point phonons, permittivity and Born charges with their ground state (34 atoms, 30 k-points, further k-points of its own for the field's response): 3.1 min on 16 vCPUs (AMD EPYC).", "pydefect, finite-size charge corrections, 20 runs: 2 to 6 s each on 4 vCPUs, summing to 69 s.", "Its runs, timed or not, include those on the perfect crystal, and the semilocal search for the defect's structures."]}}